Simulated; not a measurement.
{"formula": "BaNiN3", "space_group": "C2/m", "property": "relaxed structure and formation energy", "method": {"name": "r²SCAN", "program": "dft", "known_error": "On compounds other than oxides and halides in our tests, it missed measured formation enthalpies by 0.06 eV per atom and volumes by 1.6% on average. Its competing phases and elements may have used any of our builds. Put on one zero, their energies agreed within 0.13 meV per atom in nine of ten, but about one magnetic run in fifty ended in another state."}, "notes": ["A learned potential took the relaxation's first steps, and DFT finished it. No distortion of lower symmetry was looked for, except any that an order of spins or orbitals brings, so the crystal may be unstable against one.", "The hull is built from a list of measured and predicted phases of these elements, in the same method. Most of those were relaxed by a learned potential and then loosely by DFT, which in a few left the potential's cell as it was.", "In our tests the cohesive energies of 22 transition metals missed by 0.4 eV per atom on average, and a compound carries its elements' errors in proportion.", "A label such as N1 counts that element's sites, in the structure's order.", "The formation energy is relative to bcc Ba, ferromagnetic fcc Ni and N₂ molecules.", "Our list of phases has no other structure of this formula, so none was compared."], "caution": "Some of these results are doubtful; see the notes after them.", "structure": {"cell": {"a": 11.519, "b": 4.411, "c": 7.71, "beta": 101.69}, "sites": [["Ba", "4i", 0.1726, 0, 0.2976], ["Ni", "4i", 0.4647, 0, 0.3572], ["N", "4i", 0.3549, 0, 0.9935], ["N", "4i", 0.3755, 0, 0.5303], ["N", "4i", 0.4014, 0, 0.1404]], "relaxed_in": "r²SCAN", "before_relaxation": {"source": "a calculated one from the Alexandria database", "space_group": "C2/m", "cell": {"a": 11.652, "b": 4.467, "c": 7.793, "beta": 101.97}, "sites": [["Ba", "4i", 0.1723, 0, 0.2995], ["Ni", "4i", 0.4647, 0, 0.357], ["N", "4i", 0.355, 0, 0.992], ["N", "4i", 0.3759, 0, 0.5307], ["N", "4i", 0.4002, 0, 0.1401]]}}, "values": {"formation_energy_eV_per_atom": -0.356, "energy_above_hull_meV_per_atom": 55, "cohesive_energy_eV_per_atom": 4.57, "band_gap_eV": 0.61, "gap_is_direct": true, "least_direct_gap_eV": 0.61, "density_g_per_cm3": 4.12, "volume_Å3_per_atom": 19.18, "magnetic_order": "none", "dimensions_of_bonding": 3, "is_polar": false, "nearest_neighbours_Å": {"N–N": 1.15, "Ni–N": 1.68, "Ba–N": 2.64}, "neighbours": {"Ba": "6 N (1 at 2.64, 2 at 2.69 and 3 at 3.12 Å) [1 more N at 3.45 Å]", "Ni": "3 N (1 at 1.68, 1 at 1.84 and 1 at 1.87 Å) and 1 Ni at 2.19 Å [NiN₃ trigonal plane]", "N1": "1 N at 1.15 Å and 2 Ba at 3.12 Å", "N2": "2 Ni at 1.84 and 1.87 Å (72° apart) and 3 Ba (1 at 2.64 and 2 at 2.69 Å)", "N3": "1 N at 1.15 Å, 1 Ni at 1.68 Å (N–N–Ni 178°) and 1 Ba at 3.12 Å"}, "shortest_distances_of_other_pairs_Å": {"Ba–Ni": 3.3, "Ba–Ba": 3.94}, "lowest_mixture_of_other_formulas": [{"formula": "BaN2", "space_group": "C2/c", "share_of_atoms": 0.6, "formation_energy_eV_per_atom": -0.68, "structure_is_from": "the Materials Project"}, {"formula": "N2", "space_group": "Pa-3", "share_of_atoms": 0.2, "formation_energy_eV_per_atom": -0.016, "structure_is_from": "the Materials Project"}, {"formula": "Ni", "share_of_atoms": 0.2}], "energy_above_that_mixture_meV_per_atom": 55}, "notes_on_the_results": {"notes": ["With a gap as narrow as this crystal's, r²SCAN can put the wrong valley lowest, as it does in Ge.", "Through its 6 N, Ba shares edges with 4 Ba and 1 Ni, and corners with 5 Ni. Through its 3 N, Ni shares edges with 1 Ba and 1 Ni, and corners with 5 Ba.", "No lower state came from starting with parallel spins.", "The band gap is direct, at a point near k = (1.03, 0, −0.22). The valence bands are as high at a point near k = (0.97, 0.19, −0.53), to within 0.01 eV. Here k is in the reciprocal axes of the conventional cell.", "At its size, the gap in r²SCAN is typically 20 to 40% too narrow, by our tests, and can be under half the real one."]}, "run_times": {"relaxation_and_ground_state": ["The learned potential PET-OMat, first guess at the structure, which DFT may not use (10 atoms): 15 s on 4 vCPUs (AMD EPYC).", "r²SCAN single point, 5 runs (10 atoms): from 7 s (72 k-points, light settings) to 17 s (240 k-points) on 4 vCPUs (AMD EPYC), summing to 70 s.", "r²SCAN relaxation (10 atoms, 108 k-points, 7 steps): 14 s on 16 vCPUs (AMD EPYC).", "r²SCAN single point with band energies (10 atoms, 120 k-points, bands at 165 k-points): 14 s on 16 vCPUs (AMD EPYC).", "r²SCAN single point with band energies (10 atoms, 120 k-points, bands at 35 k-points): 16 s on 4 vCPUs (AMD EPYC).", "Together these used 14 vCPU-minutes."]}}